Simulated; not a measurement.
{"formula": "KZnInP2", "space_group": "C2/m", "property": "relaxed structure and formation energy", "method": {"name": "r²SCAN+rVV10", "program": "dft"}, "notes": ["A learned potential took the relaxation's first steps, and DFT finished it. No distortion of lower symmetry was looked for, except any that an order of spins or orbitals brings, so the crystal may be unstable against one.", "The hull is built from a list of measured and predicted phases of these elements, in the same method. Most of those were relaxed by a learned potential and then loosely by DFT, which in a few left the potential's cell as it was.", "A label such as P1 counts that element's sites, in the structure's order.", "The formation energy is relative to bcc K, hcp Zn, fcc In and black P (measured enthalpies usually start from red P or else from white P, which lies higher).", "Our list of phases has no other structure of this formula, so none was compared.", "The gap in r²SCAN+rVV10 is typically 20 to 30% too narrow, by our tests."], "values": {"formation_energy_eV_per_atom": -0.429, "energy_above_hull_meV_per_atom": 61, "cohesive_energy_eV_per_atom": 2.9, "band_gap_eV": 1.15, "gap_is_direct": false, "least_direct_gap_eV": 1.26, "density_g_per_cm3": 3.69, "volume_Å3_per_atom": 25.29, "magnetic_order": "none", "dimensions_of_bonding": 3, "is_polar": false, "nearest_neighbours_Å": {"Zn–P": 2.44, "In–P": 2.53, "K–P": 3.23}, "neighbours": {"K": "6 P (5 at 3.23 to 3.42 and 1 at 3.93 Å), 3 Zn (2 at 3.61 and 1 at 3.76 Å) and 3 In (2 at 3.84 and 1 at 3.89 Å) [1 more P at 4.20 Å]", "Zn": "4 P (2 at 2.44, 1 at 2.45 and 1 at 2.49 Å) and 2 In at 3.06 Å [ZnP₄ tetrahedron, angles 98 to 116°]", "In": "4 P (3 at 2.53 and 1 at 2.82 Å) and 2 Zn at 3.06 Å [InP₄, with angles of 94, 99, 109 and 123°]", "P1": "1 Zn at 2.45 Å, 2 In at 2.53 Å and 4 K (1 at 3.23, 2 at 3.42 and 1 at 3.93 Å)", "P2": "3 Zn (2 at 2.44 and 1 at 2.49 Å), 2 In at 2.53 and 2.82 Å and 2 K at 3.34 Å"}, "shortest_distances_of_other_pairs_Å": {"Zn–Zn": 3.23, "In–In": 3.66}, "lowest_mixture_of_other_formulas": [{"formula": "KZnP", "space_group": "P6_3/mmc", "share_of_atoms": 0.6, "formation_energy_eV_per_atom": -0.582, "structure_is_from": "the Materials Project"}, {"formula": "InP", "space_group": "F-43m", "share_of_atoms": 0.4, "formation_energy_eV_per_atom": -0.353, "structure_is_from": "the Materials Project"}], "energy_above_that_mixture_meV_per_atom": 61}, "structure": {"cell": {"a": 13.291, "b": 4.136, "c": 9.29, "beta": 97.89}, "sites": [["K", "4i", 0.1669, 0, 0.1665], ["Zn", "4i", 0.1782, 0, 0.5728], ["In", "4i", 0.4564, 0, 0.3044], ["P", "4i", 0.1269, 0, 0.816], ["P", "4i", 0.3643, 0, 0.5608]], "relaxed_in": "r²SCAN+rVV10", "before_relaxation": {"source": "a calculated one from the Alexandria database", "space_group": "C2/m", "cell": {"a": 13.576, "b": 4.184, "c": 9.402, "beta": 98.57}, "sites": [["K", "4i", 0.1681, 0, 0.166], ["Zn", "4i", 0.1773, 0, 0.5722], ["In", "4i", 0.4569, 0, 0.3061], ["P", "4i", 0.127, 0, 0.814], ["P", "4i", 0.3637, 0, 0.5611]]}}, "notes_on_the_results": {"notes": ["Through its 4 P, Zn shares edges with 2 Zn and 2 In, and corners with 2 Zn (Zn–P–Zn 116°) and 4 In. Through its 4 P, In shares edges with 2 Zn and 1 In, and corners with 4 Zn and 2 In (In–P–In 109°). That count leaves out K.", "No moments survive from a start with parallel spins.", "The band gap is indirect, from the zone-boundary point k = (0, 0, 0.5) to the zone-boundary point k = (1, 0, 0). The least direct gap lies at Γ. Here k is in the reciprocal axes of the conventional cell."], "on_the_method": {"known_error": "On compounds with a large volume per atom in our tests, it missed measured formation enthalpies by 0.06 eV per atom and volumes by 1.7% on average. Its competing phases and elements may have used any of our builds. Put on one zero, their energies agreed within 0.13 meV per atom in nine of ten, but about one magnetic run in fifty ended in another state."}}, "run_times": {"relaxation_and_ground_state": ["The learned potential PET-MAD, first guess at the structure, which DFT may not use (10 atoms): 14 s on 4 vCPUs (Intel Xeon).", "r²SCAN+rVV10 single point (10 atoms, 48 k-points, spin-polarised): 25 s on 4 vCPUs (Intel Xeon).", "r²SCAN+rVV10 single point (10 atoms, 162 k-points): 9 s on 16 vCPUs (Intel Xeon).", "r²SCAN+rVV10 relaxation (10 atoms, 48 k-points, 6 steps): 15 s on 16 vCPUs (Intel Xeon).", "r²SCAN+rVV10 single point with band energies, 2 runs (10 atoms, 48 k-points): 11 s (bands at 50 k-points) and 14 s (bands at 87 k-points) on 16 vCPUs (Intel Xeon).", "Together these used 16 vCPU-minutes."]}}